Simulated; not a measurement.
{"formula": "MgCd2As2", "space_group": "P-3m1", "property": "effective masses", "method": {"name": "r²SCAN without spin–orbit coupling or phonons, as the bare bands' conductivity masses, averaged over each edge's carriers at 300 K", "program": "The DFT code and BoltzTraP2 26.3.1", "known_error": "In our tests against HSE06 with spin–orbit coupling, r²SCAN's mean masses were 8% off for the electrons of 12 semiconductors and 13% off for the holes of nine, which were mostly too light."}, "notes": ["A carrier's mass is the harmonic mean over directions.", "The distance to the next band is the least at one k-point, among the states within 0.1 eV of the edge.", "Coordinates of k are in the reciprocal axes of the conventional cell."], "caution": "The crystal's structure or ground state is in some doubt; see the notes after the results.", "structure": {"cell": {"a": 4.3, "c": 6.964}, "sites": [["Mg", "1a", 0, 0, 0], ["Cd", "2d", "1/3", "2/3", 0.3706], ["As", "2d", "1/3", "2/3", 0.7842]], "relaxed_in": "r²SCAN", "starting_structure": "a calculated one from the Alexandria database"}, "values": {"electron_mass_mₑ": 0.17, "electron_masses_by_direction_mₑ": {"in the ab plane": 0.18, "along c": 0.16}, "electron_density_of_states_mass_mₑ": 0.41, "effective_density_of_conduction_states_at_300_K_per_cm3": 6.5e+18, "conduction_bottom_at": "Γ", "distance_to_the_next_conduction_band_eV": 1.05, "hole_mass_mₑ": 0.55, "hole_masses_by_direction_mₑ": {"in the ab plane": 0.71, "along c": 0.38}, "hole_density_of_states_mass_mₑ": 1.6, "effective_density_of_valence_states_at_300_K_per_cm3": 4.9e+19, "valence_top_at": "near k = (0.05, 0.05, 0)", "distance_to_the_next_valence_band_eV": 0.0}, "ground_state": {"method": "r²SCAN", "program": "dft", "energy_above_hull_meV_per_atom": 44, "magnetic_order": "none"}, "notes_on_the_results": {"notes": ["The remaining notes are on the crystal's structure and ground state.", "In r²SCAN, a gap as narrow as this crystal's is often half the real one, or less."]}, "run_times": {"this_property": ["r²SCAN single point with band energies, 7 runs (5 atoms, 243 k-points): from 7 s (bands at 1 k-point) to 27 s (bands at 320 k-points) on 4 vCPUs (Intel Xeon), summing to 1.7 min.", "BoltzTraP2, band interpolation and Boltzmann transport (5 atoms, 5 bands, 623 irreducible k-points): 41 s on 4 vCPUs (AMD EPYC).", "Together these used 9.7 vCPU-minutes."]}}